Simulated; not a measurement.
{"title": "A matched pair for the selective deposition of Ru: Ru(EtCp)₂, with BuSH as the inhibitor, on Ru(0001) and on La₂O₃", "precursor": "Ru(EtCp)₂ [bis(ethylcyclopentadienyl)ruthenium]", "inhibitor": "BuSH [butanethiol]", "co-reactant": "H₂ [hydrogen]", "series": ["Selective deposition: Ru(EtCp)₂ [bis(ethylcyclopentadienyl)ruthenium], after BuSH [butanethiol], on two surfaces. The first is bare Ru(0001), and the second is each member in turn"], "method": "Plane-wave PAW DFT, on periodic slabs. Learned potentials quenched any glass and proposed the poses and paths, and r²SCAN+rVV10 refined the lowest, so it gives the structures, bond lengths and charges. The other functionals' energies are single points on those structures, with hybrids only where the slab has a gap. A lower pose or path may exist, and only a few sorts of first reaction were searched. On a layer those were up to three sorts at what is left of the surface, and one attack on the inhibitor.", "known_errors": "Such calculations failed our test of whether they predict a measured selectivity. A kinetic rule, which we fixed beforehand, turned their energies into a call of growth on one surface, on the other, or with no selectivity. It was right for 22 of 50 published cases (44%), where always saying “no selectivity” is right for 25. Of the 25 selective cases it got 6 and had 3 backwards, and it called 9 of the other 25 selective. Where all the functionals agreed it was right for 19 of 38. On 24 further cases it got 11, as does that same guess. This tests the slabs, the energies and that rule together, and says nothing of any one energy's accuracy. The simpler comparisons of rates that are given here weren't tested themselves, and neither they nor the methods' agreement should be read as a forecast of whether or where a film grows. Each surface is one small, ideal patch, which is taken to stay as it is. A rate is that of the most reactive site that was found, however scarce, so a face with few such sites can seem as reactive as one with many. Steps, grain boundaries, dirt, later reactions, the precursor's decomposition in the gas and the growth of nuclei are left out, so a ratio of first steps' rates isn't a film's selectivity. This method's transition states missed our check against measurements: r²SCAN+rVV10 put 18 of 19, mostly of small molecules on silicon and metals, lower against the gas than experiments do, and was off by 0.38 eV on average (76% of their mean size, or 3.7 decades in a rate at 250 °C), and rev-vdW-DF2 by 0.30 eV (59%). A second check judged r²SCAN+rVV10's mean errors by pass marks that we fixed beforehand. Its measurements are mostly of small molecules, and its desorptions mostly of weakly bound ones, near 200 K. The 55 free-energy barriers to desorption from metals were 22% off, mostly too high, which passes, but is no better than guessing one value for all (rev-vdW-DF2 was 30% off, mostly too low, and misses). Without Au and Ag r²SCAN+rVV10's error is 32%, which would miss. The 31 on bare oxides and graphite were 18% off, which passes (rev-vdW-DF2 was 29% off, and misses). The 20 prefactors of desorption were 1.5 decades off, mostly too high, which only just passes, but is no better than guessing one value for all. The 16 free-energy barriers to a first reaction on metals were 26% off, mostly too low, which misses (rev-vdW-DF2 was 26% off, mostly too low, and misses). The 14 free-energy barriers to a layer's decomposition on metals were 51% off, mostly too high, which misses, and is no better than guessing one value for all (rev-vdW-DF2 was 50% off, and misses). The worst was four times too high, in a perfect layer that left its fragments no free site, and 3 more layers gave no value. The 10 chances that a precursor reacts at a collision were 4.2 decades off, too high in 8, which misses, and is no better than guessing one value for all (rev-vdW-DF2 was 4.0 decades off, too high in 8, and misses). About half of those references are our estimates from the dose that saturates a face, whereas the calculation is for its best site. The 12 chances that H₂ or CH₄ reacts at a collision with a metal were 1.6 decades off, too high in 12, which passes (rev-vdW-DF2 was 1.0 decades off, too high in 10, and passes). The 43 full layers' densities were 27% off, which misses. On metals the outcome was right for 42 of 43 molecules that react on heating, and 18 of 27 that leave whole, which misses. Another 5 of its slowest cases hadn't ended. No rate was checked for a precursor of Mo, Ru or Hf, on a native oxide, or for any precursor on a layer. The La₂O₃ slab isn't in its lowest form. The values here count from the slab as it was prepared, unless they say otherwise. We didn't test whether a state has taken a lower form.", "definitions": "Energies are electronic ones, in eV, with no zero-point term. A binding energy, a top and a reaction energy count from the surface and the molecule apart, and are negative where they lie lower. A reaction's top is its highest saddle, or what stands in for one, and its products may lie higher still. Its barrier is that top above the whole molecule's bound state, as it's given. No barrier was searched between that state and the gas or a path's start, so the desorption barrier is taken as the binding's size. A reaction's values are those of the site where its path was followed, and its product may lie lower at another. A table of the fastest reaction's rates takes each method's own fastest at each temperature. But on a layer each reaction's way in from the gas was followed too, and gives the top where it's the harder step. A layer's loss counts from the intact layer, with any co-reactant apart. It's that of one of the better-held molecules, so a weaker one may go sooner, and the last ones later. A method that has no value for it is given r²SCAN+rVV10's in the fates. Those and the uptakes are a freshly dosed layer's, before any co-reactant. A star marks what is bound to the surface, and ·H a molecule or ligand that has taken up a hydrogen.", "rates": {"about": "Rates are by transition-state theory, from each named method's energies on r²SCAN+rVV10's structures, with a value for each temperature. The spread is the range of the methods' logarithms. rev-vdW-DF2 and optB88-vdW are close kin, so their agreement shows little. Gases are ideal, with their translation, rigid rotation, symmetry number and spin. Calculated vibrations are r²SCAN+rVV10's harmonic ones, of the whole molecule and of the surface's light atoms that it engages. A small imaginary one counts as real, and any under 50 cm⁻¹ is raised to that. Estimated vibrations come from a rule of ours, which turns a gas's rigid motions into soft vibrations and is fitted to calculated ones, so their prefactors are only typical ones. On 919 calculated states, most of them outside that fit, it misses the free energy's thermal part by 12% on average (about 13-fold in a rate at 280 °C), and by far more with bulky ligands, so it's shifted to match a like calculated state where there is one. For a bulky precursor that is bonded or reacting on an insulator's layer, that shift instead comes from fits of ours to how tightly its structure is held, made on about 4,000 calculated states. With each face left out in turn, they miss those states' thermal part by 5% on average (about threefold in a rate at 250 °C). They're less sure in the most crowded states, and at a top that is no saddle. On a conductor's layer the same fits are used, and are less sure, since they were made on insulators. They're corrected there by half of their mean miss on the clean face, for that precursor or else for others. Every site is taken to cover 0.2 nm², to match the calculated one, to ignore its neighbours and to trap each molecule that strikes it while it's empty. Desorption follows from that by detailed balance. “At once” marks a constant over kT/h, about 10¹³ s⁻¹, where this theory fails and no spread is given. A reaction's rate is how fast an unreacted site is converted for good, if that were its only reaction. A product can fall back until its by-product leaves, or until a further step uses it up, which is assumed to take a second. Only the time that a site spends unreacted is counted, so a rate can exceed that step's. A reaction with no barrier, whose product lies below the bound molecule, is taken straight from the gas, with no wait as that molecule, so its rate is an upper limit. A layer's group that leaves as a molecule counts as lost only once it's in the gas. An H atom that splits off an arriving molecule on a metal is assumed not to return. The rate includes the wait for a molecule, so it can't exceed the collisions, and methods that all reach that limit may still differ on the barrier. Tunnelling, other conformers and a weakly bound molecule's free gliding are left out, so the spread isn't the whole error. These are single steps on an ideal face, and not rates of growth.", "celsius": [150, 250, 350], "pressures_Pa": {"precursor": 10, "inhibitor": 100, "co-reactant": 100}}, "surfaces": {"Ru(0001)": {"is": "bare Ru(0001)", "work_function_eV": {"r²SCAN+rVV10": 5.15}}, "La₂O₃": {"is": "hydroxylated hexagonal La₂O₃(0001), with 10.0 OH per nm²", "note": "The ending has many forms. This is the lowest that a search found in this cell, and an adsorbate may bring about a lower one.", "slab's_band_edges_from_the_vacuum_eV": {"r²SCAN+rVV10": {"highest_filled": -4.61, "lowest_empty": -0.85}, "HSE06-D3(BJ)": {"highest_filled": -5.22, "lowest_empty": -0.83}}}}, "precursor_on_the_clean_surfaces": {"Ru(0001)": {"cell": "1.01 nm², 64 atoms before the gas, 3×3 k-points and 510 eV", "doubts": ["Some of these results are doubtful; see the notes after them."], "whole_molecule": {"held_by": "3 bonds between its Ru and the face's Ru and 5 bonds between its C and the face's Ru", "shortest_distances_Å": {"its Ru to the face's Ru": 2.56, "its C to the face's Ru": 2.14}, "its_most_stretched_bond": "Ru–C, by 114%", "bader_charge_of_the_bound_molecule_e": -0.38, "binding_energy_eV": {"r²SCAN+rVV10": -3.15, "rev-vdW-DF2": -2.7, "optB88-vdW": -2.62, "spread": "0.53 eV (17%)"}, "vibrations": "calculated", "desorption": {"log10_prefactor_per_second_at_250_C": 18.1, "log10_rate_constant_per_second": {"r²SCAN+rVV10": [-20.3, -13.0, -8.0], "rev-vdW-DF2": [-15.0, -8.6, -4.3], "optB88-vdW": [-14.0, -7.9, -3.7], "spread": [6.3, 4.3]}}}, "fastest_reaction_by_r²SCAN+rVV10_at_250_C": {"equation": "Ru(EtCp)₂ → C₁₄H₁₇Ru* + H*, by C–H scission", "doubts": ["Its top is the highest structure on the lowest way through all that DFT's search calculated, and may be no true saddle.", "Some of these results are doubtful; see the notes after them."], "sort": "scission of one of its C–H bonds", "lengths_at_its_top_Å": {"C–H, parting": 1.44}, "bader_charge_of_the_gas's_atoms_at_its_end_e": -0.59, "reaction_energy_eV": {"r²SCAN+rVV10": -3.94, "rev-vdW-DF2": -3.44, "optB88-vdW": -3.31, "spread": "0.63 eV (16%)"}, "vibrations": "calculated", "log10_prefactor_per_second_at_250_C": 13.0, "notes_on_the_results": {"doubts": ["An approximate top stands in for its transition state, so its rate is rough.", "On its path the molecule comes near its periodic image, so the values include that contact."]}}, "other_reactions": [{"equation": "Ru(EtCp)₂ → Ru(EtCp)* + EtCp*", "no_result": "DFT followed it, but its top, its product or its rate was unsound, so its values are left out. As calculated it wasn't clearly faster than those that are given, though it might be."}], "notes_on_the_results": {"doubts": ["The bound molecule comes within 2.3 Å of its periodic image, so its energy includes that contact.", "The bound molecule has a bond far longer than in the gas (Ru–C, by 114%), so it's only loosely called whole. Its binding, and the barriers that count from it, are those of a molecule that has already opened or partly come apart."]}}, "La₂O₃": {"cell": "1.20 nm², 108 atoms before the gas, 1×1 k-points and 540 eV", "whole_molecule": {"held_by": "no bond or hydrogen bond, going by distances", "shortest_distances_Å": {"its H to the face's La": 2.89}, "bader_charge_of_the_bound_molecule_e": -0.01, "binding_energy_eV": {"r²SCAN+rVV10": -1.0, "rev-vdW-DF2": -0.81, "optB88-vdW": -1.09, "HSE06-D3(BJ)": -1.25, "ωB97M-V": -1.03, "spread": "0.44 eV (44%)"}, "vibrations": "calculated", "desorption": {"log10_prefactor_per_second_at_250_C": 17.7, "log10_rate_constant_per_second": {"r²SCAN+rVV10": [7.1, 9.2, 10.5], "rev-vdW-DF2": [9.4, 11.0, 12.0], "optB88-vdW": [6.0, 8.2, 9.7], "HSE06-D3(BJ)": [4.2, 6.8, 8.5], "ωB97M-V": [6.7, 8.8, 10.2], "spread": [5.2, 4.2, 3.5]}}}, "fastest_reaction_by_r²SCAN+rVV10_at_250_C": {"equation": "O–H* + Ru(EtCp)₂ → O–Ru(EtCp)* + EtCpH", "sort": "exchange of its EtCp with the face's O–H", "lengths_at_its_top_Å": {"O–H, parting": 1.37, "H–C, forming": 1.28, "Ru–O, forming": 2.04}, "reaction_energy_with_the_by_product_in_the_gas_eV": {"r²SCAN+rVV10": 1.72, "rev-vdW-DF2": 1.68, "optB88-vdW": 1.41, "HSE06-D3(BJ)": 1.68, "ωB97M-V": 1.93, "spread": "0.52 eV (30%)"}, "desorption_barrier_of_the_by_product_eV": {"r²SCAN+rVV10": 0.84, "rev-vdW-DF2": 0.64, "optB88-vdW": 0.79, "HSE06-D3(BJ)": 0.76, "ωB97M-V": 0.64, "spread": "0.20 eV (24%)"}, "vibrations": "calculated", "log10_prefactor_per_second_at_250_C": 12.3}, "other_reactions": [{"equation": "Ru(EtCp)₂ → Ru(EtCp)* + EtCp*", "doubts": ["Some of these results are doubtful; see the notes after them."], "r²SCAN+rVV10": {"reaction_energy_eV": 1.28}, "notes_on_the_results": {"doubts": ["At 250 °C its product mostly falls back.", "One of its bonds parts where no saddle was located, so its saddle is that of another stage.", "On its path the molecule comes near its periodic image, so the values include that contact.", "Its reaction energy is that of a lower form of the product, to which no way was calculated."]}}]}}, "inhibitor_on_the_clean_surfaces": {"Ru(0001)": {"cell": "1.01 nm², 64 atoms before the gas, 3×3 k-points and 510 eV", "whole_molecule": {"held_by": "2 bonds between its S and the face's Ru", "shortest_distances_Å": {"its S to the face's Ru": 2.3}, "bader_charge_of_the_bound_molecule_e": -0.01, "binding_energy_eV": {"r²SCAN+rVV10": -2.08, "rev-vdW-DF2": -1.77, "optB88-vdW": -1.71, "spread": "0.37 eV (18%)"}, "vibrations": "calculated", "desorption": {"log10_prefactor_per_second_at_250_C": 18.3, "log10_rate_constant_per_second": {"r²SCAN+rVV10": [-5.8, -1.2, 1.9], "rev-vdW-DF2": [-2.1, 1.8, 4.5], "optB88-vdW": [-1.4, 2.4, 4.9], "spread": [4.4, 3.6, 3.0]}}}, "fastest_reaction_by_r²SCAN+rVV10_at_250_C": {"equation": "BuSH → SBu* + H*, by S–H scission", "sort": "scission of its S–H bond", "lengths_at_its_top_Å": {"S–H, parting": 1.4}, "bader_charge_of_the_gas's_atoms_at_its_end_e": -0.54, "reaction_energy_eV": {"r²SCAN+rVV10": -3.55, "rev-vdW-DF2": -3.14, "optB88-vdW": -3.02, "spread": "0.53 eV (15%)"}, "vibrations": "calculated", "log10_prefactor_per_second_at_250_C": 12.3}, "other_reactions": [{"equation": "BuSH → C₄H₉S* + H*, by C–H scission", "doubts": ["Some of these results are doubtful; see the notes after them."], "r²SCAN+rVV10": {"reaction_energy_eV": -2.51}, "notes_on_the_results": {"doubts": ["Its reaction energy is that of a lower form of the product, to which no way was calculated."]}}]}, "La₂O₃": {"cell": "1.20 nm², 108 atoms before the gas, 1×1 k-points and 540 eV", "doubts": ["Some of these results are doubtful; see the notes after them."], "whole_molecule": {"held_by": "1 hydrogen bond between its H and the face's O and 1 hydrogen bond between its S and the face's H", "shortest_distances_Å": {"its H to the face's O": 1.67, "its S to the face's H": 2.34}, "its_most_stretched_bond": "S–H, by 5%", "bader_charge_of_the_bound_molecule_e": -0.06, "binding_energy_eV": {"r²SCAN+rVV10": -0.82, "rev-vdW-DF2": -0.68, "optB88-vdW": -0.86, "HSE06-D3(BJ)": -0.98, "ωB97M-V": -0.74, "spread": "0.30 eV (37%)"}, "vibrations": "calculated", "desorption": {"log10_prefactor_per_second_at_250_C": 17.6, "log10_rate_constant_per_second": {"r²SCAN+rVV10": [8.7, 10.5, 11.6], "rev-vdW-DF2": [10.3, 11.7, 12.7], "optB88-vdW": [8.3, 10.1, 11.3], "HSE06-D3(BJ)": [6.8, 8.9, 10.2], "ωB97M-V": [9.7, 11.2, 12.2], "spread": [3.5, 2.8, 2.5]}}}, "fastest_reaction_by_r²SCAN+rVV10_at_250_C": {"equation": "OH* + BuSH → SBu* + H₂O", "doubts": ["Some of these results are doubtful; see the notes after them."], "sort": "condensation of its S–H with the face's O–H group", "desorption_barrier_of_the_by_product_eV": {"r²SCAN+rVV10": 0.81, "rev-vdW-DF2": 0.73, "optB88-vdW": 0.79, "HSE06-D3(BJ)": 0.71, "ωB97M-V": 0.71, "spread": "0.10 eV (12%)"}, "vibrations": "calculated", "notes_on_the_results": {"doubts": ["No barrier was found on the path to its product, so its rate is an upper limit."]}}, "other_reactions": [{"equation": "BuSH → SBu* + H*, by S–H scission", "r²SCAN+rVV10": {"reaction_energy_eV": -1.28}, "notes_on_the_results": {"doubts": ["No barrier was found.", "At 250 °C its product mostly falls back."]}}], "notes_on_the_results": {"doubts": ["The face has rearranged under the bound molecule, in that 1 of its La–O bonds parted. The binding includes that, and no barrier to it was searched for."]}}}, "inhibitor_layers": {"Ru(0001)": {"form": "a layer of C₄H₉S from BuSH, held by S–Ru bonds (BuSH → C₄H₉S* + ½ H₂)", "molecules_in_the_cell": 9, "molecules_per_nm2": 5.7, "height_Å": 7.7, "bonds_to_the_face": {"S–Ru": {"for_each_molecule": 2.8, "mean_Å": 2.37}}, "share_of_the_face_hidden_from_above": 0.99, "widest_opening_from_above_Å": 0.2, "widest_opening_with_one_missing_Å": 2.3, "energy_of_adding_the_first_eV": {"r²SCAN+rVV10": -2.93, "rev-vdW-DF2": -2.64, "optB88-vdW": -2.6, "spread": "0.33 eV (11%)"}, "loss_by_heat": {"equation": "C₄H₉S* → C₄H₉* + S*", "doubts": ["Some of these results are doubtful; see the notes after them."], "reaction_energy_eV": {"r²SCAN+rVV10": 0.16, "rev-vdW-DF2": 0.11, "optB88-vdW": 0.09, "spread": "0.07 eV (44%)"}, "vibrations": "calculated and estimated", "log10_rate_of_crossing_its_top_per_molecule_per_second": {"r²SCAN+rVV10": [4.7, 6.3, 7.4], "rev-vdW-DF2": [6.8, 7.8], "optB88-vdW": [5.0, 6.5, 7.6]}, "notes_on_the_results": {"doubts": ["By r²SCAN+rVV10 at 250 °C its product mostly falls back, so its rate of crossing is an upper limit on its decomposing by this path.", "In C₄H₉S* → C₄H₉* + S* nothing was followed to the gas. Its products were reached by no joined path, and may still lie far above their lowest places. So the molecule may decompose nearly as fast as it crosses that top.", "Its reaction energy is that of a lower form of the product, to which no way was calculated.", "The layer is crowded, in that its weakest molecule gains 1.0 eV less than a lone one in r²SCAN+rVV10. Any one molecule's loss can relieve that, so a fast loss may only thin the layer.", "Some states of C₄H₉S* → C₄H₈ + SH* were found at another of the layer's molecules than its first path, so the atoms that are listed for those may be a bystander's."]}}, "loss_by_H₂": {"equation": "C₄H₉S* + H₂ → BuSH + H*", "doubts": ["Some of these results are doubtful; see the notes after them."], "note": "In r²SCAN+rVV10 its top is crossed far faster than this, and the rate is set by the escape of what leaves.", "reaction_energy_with_the_by_product_adsorbed_eV": {"r²SCAN+rVV10": 0.46, "rev-vdW-DF2": 0.58, "optB88-vdW": 0.65, "spread": "0.19 eV (41%)"}, "reaction_energy_with_the_by_product_in_the_gas_eV": {"r²SCAN+rVV10": 1.57, "rev-vdW-DF2": 1.49, "optB88-vdW": 1.74, "spread": "0.25 eV (16%)"}, "vibrations": "calculated", "log10_rate_per_molecule_per_second": {"r²SCAN+rVV10": [-9.5, -5.2, -2.9], "rev-vdW-DF2": [-7.8, -4.5, -2.4], "optB88-vdW": [-10.8, -6.9, -4.3], "spread": [3.0, 2.4, 1.9]}, "notes_on_the_results": {"doubts": ["Another proposed path, which might be lower, came to nothing in DFT.", "A stretch of its way has no located saddle, and a higher one may lie there.", "Its saddle is very loose, or another motion's.", "This is of H₂'s binding. No bound state of the whole molecule was found.", "The layer is crowded, in that its weakest molecule gains 1.0 eV less than a lone one in r²SCAN+rVV10. Any one molecule's loss can relieve that, so a fast loss may only thin the layer."]}}}, "La₂O₃": {"form": "a layer of C₄H₉S from BuSH, held by S–La bonds, in place of some of the face's OH (BuSH + OH* → C₄H₉S* + H₂O)", "molecules_in_the_cell": 7, "molecules_per_nm2": 5.8, "height_Å": 6.4, "bonds_to_the_face": {"S–La": {"for_each_molecule": 3.0, "mean_Å": 3.07}}, "share_of_the_face_hidden_from_above": 0.98, "widest_opening_from_above_Å": 0.8, "widest_opening_with_one_missing_Å": 2.3, "face's_protons_left_in_the_cell": {"O–H": 5}, "energy_of_adding_the_first_eV": {"r²SCAN+rVV10": -0.5, "rev-vdW-DF2": -0.37, "optB88-vdW": -0.43, "HSE06-D3(BJ)": -0.83, "ωB97M-V": -0.54, "spread": "0.46 eV (92%)"}, "loss_by_heat": {"equation": "C₄H₉S* + H* → BuSH", "doubts": ["Some of these results are doubtful; see the notes after them."], "reaction_energy_with_the_by_product_in_the_gas_eV": {"r²SCAN+rVV10": 1.58, "rev-vdW-DF2": 1.28, "optB88-vdW": 1.51, "HSE06-D3(BJ)": 1.79, "ωB97M-V": 1.87, "spread": "0.59 eV (37%)"}, "vibrations": "calculated", "log10_rate_per_molecule_per_second": {"r²SCAN+rVV10": [1.7, 4.9, 6.9], "rev-vdW-DF2": [7.2, 8.3], "optB88-vdW": [2.5, 5.5, 7.5], "HSE06-D3(BJ)": [-0.8, 2.9], "ωB97M-V": [-1.7, 2.1, 4.7]}, "notes_on_the_results": {"doubts": ["The layer is crowded, in that its weakest molecule gains 0.5 eV less than a lone one in r²SCAN+rVV10. Any one molecule's loss can relieve that, so a fast loss may only thin the layer."]}}}}, "precursor_on_a_full_layer": {"Ru(0001)": {"note": "These take the layer as given, though r²SCAN+rVV10 doesn't show it to stay at 150 or 250 or 350 °C.", "not_searched": ["The clean face's reaction Ru(EtCp)₂ → Ru(EtCp)* + EtCp* wasn't searched here."], "whole_molecule": {"held_by": "no bond or hydrogen bond, going by distances", "shortest_distances_Å": {"its H to an inhibitor's H": 2.16}, "height_of_its_Ru_above_the_undisturbed_layer's_highest_heavy_atom_Å": 3.6, "bader_charge_of_the_bound_molecule_e": 0.01, "binding_energy_eV": {"r²SCAN+rVV10": -0.57, "rev-vdW-DF2": -0.49, "optB88-vdW": -0.75, "spread": "0.26 eV (46%)"}, "vibrations": "estimated", "desorption": {"log10_rate_constant_per_second": {"r²SCAN+rVV10": [12.7, "at once", "at once"], "rev-vdW-DF2": ["at once", "at once", "at once"], "optB88-vdW": [10.7, 12.1, 13.1]}}}}, "La₂O₃": {"note": "These take the layer as given, though r²SCAN+rVV10 doesn't show it to stay at 150 or 250 or 350 °C.", "cell": "1.20 nm², with 192 atoms in the slab and its layer, 1×1 k-points and a cutoff of 540 eV", "doubts": ["Some of these results are doubtful; see the notes after them."], "not_searched": ["The clean face's reaction Ru(EtCp)₂ → Ru(EtCp)* + EtCp* wasn't searched here."], "whole_molecule": {"held_by": "no bond or hydrogen bond, going by distances", "shortest_distances_Å": {"its H to an inhibitor's H": 2.26}, "height_of_its_Ru_above_the_undisturbed_layer's_highest_heavy_atom_Å": 3.2, "bader_charge_of_the_bound_molecule_e": 0.01, "binding_energy_eV": {"r²SCAN+rVV10": -0.58, "rev-vdW-DF2": -0.5, "optB88-vdW": -0.77, "HSE06-D3(BJ)": -0.56, "spread": "0.27 eV (47%)"}, "vibrations": "estimated", "desorption": {"log10_rate_constant_per_second": {"r²SCAN+rVV10": [12.6, "at once", "at once"], "rev-vdW-DF2": ["at once", "at once", "at once"], "optB88-vdW": [10.4, 11.9, 12.9], "HSE06-D3(BJ)": ["at once", "at once", "at once"]}}}, "notes_on_the_results": {"doubts": ["The bound precursor comes within 2.7 Å of its periodic image, so its energy includes that contact."]}}}, "precursor_on_a_layer_with_one_molecule_missing": {"La₂O₃": {"note": "These take the layer as given, though r²SCAN+rVV10 doesn't show it to stay at 150 or 250 or 350 °C.", "cell": "1.20 nm², with 180 atoms in the slab and its layer, 1×1 k-points and a cutoff of 540 eV", "not_searched": ["The clean face's reaction Ru(EtCp)₂ → Ru(EtCp)* + EtCp* wasn't searched here."], "whole_molecule": {"held_by": "no bond or hydrogen bond, going by distances", "shortest_distances_Å": {"its C to an inhibitor's H": 2.5}, "height_of_its_Ru_above_the_undisturbed_layer's_highest_heavy_atom_Å": 1.6, "bader_charge_of_the_bound_molecule_e": 0.02, "binding_energy_eV": {"r²SCAN+rVV10": -0.8, "rev-vdW-DF2": -0.73, "optB88-vdW": -1.08, "HSE06-D3(BJ)": -0.8, "spread": "0.35 eV (44%)"}, "vibrations": "estimated", "desorption": {"log10_prefactor_per_second_at_250_C": 18.2, "log10_rate_constant_per_second": {"r²SCAN+rVV10": [10.0, 11.6, 12.7], "rev-vdW-DF2": [10.9, 12.3, "at once"], "optB88-vdW": [6.7, 9.0, 10.4], "HSE06-D3(BJ)": [10.1, 11.7, 12.7], "spread": [4.2, 3.3, null]}}}}}, "comparison": {"about": "These are calculated steps on ideal slabs, and no forecast of whether or where a film grows, even where the methods agree. A rule that we built on such steps called 22 of 50 published cases of selective deposition rightly (44%), where always saying “no selectivity” gets 25. What follows comes from the same states as the rates above. The precursor's uptake is how often an empty site gains it for at least a second. Where the bound molecule stays that long, every collision is assumed to count, less any that a calculated saddle before that state turns back. Otherwise it's the collisions times the chance of its likeliest reaction that leaves its central atom there. It has a range where a product can fall back or carry that atom off, or where the whole molecule, if it ignored its neighbours, would fill most sites but leaves within a second, as the further step that uses that state up takes a second or no time. Where r²SCAN+rVV10 has a by-product leave within that second, its calculated exit is the further step, and gives no range. By our own criterion the inhibitor stays where a lone molecule takes the layer's form within 100 s at 100 Pa, and then can't return to the gas within a second. A form that loses an H to a metal, or an acidic one to a bare metallic nitride's N or a metal's adsorbed O (whose hop to the metal is assumed), stays instead unless it's over 0.2 eV uphill in free energy, with that H adsorbed or gone as H₂ at 0.1 Pa, and always where we lack the H's energy. The layer is then taken to be complete, unless heat removes one of its molecules, or takes one over the top of a scission on a metal (other than a β hydrogen's), within a second, which may only thin it, and the precursor then has no rate. Nor has it where a form that wouldn't last crosses such a top, or loses one of two fragments other than H, sooner than it returns to the gas. Otherwise, where no form stays the surface is taken to be clean, though a few molecules may still break there, and where only another form does, whose layer wasn't calculated, the precursor has no rate. A layer is full by our own cut-off on what a further molecule gains, and a missing molecule's site is as it was before the inhibitor came. Further bonds, cross-links and reactions of a molecule's leftover ligands are left out, and only a few sorts of loss were searched. A form that has given off a by-product is assumed not to return, though on a hydroxylated oxide it might, by taking a neighbouring OH's proton.", "the_inhibitor's_fate": {"Ru(0001)": {"r²SCAN+rVV10": ["thins or decomposes", "thins or decomposes", "thins or decomposes"], "rev-vdW-DF2": ["thins or decomposes", "thins or decomposes", "thins or decomposes"], "optB88-vdW": ["thins or decomposes", "thins or decomposes", "thins or decomposes"]}, "La₂O₃": {"r²SCAN+rVV10": ["thins or decomposes", "thins or decomposes", "thins or decomposes"], "rev-vdW-DF2": ["thins or decomposes", "thins or decomposes", "thins or decomposes"], "optB88-vdW": ["thins or decomposes", "thins or decomposes", "thins or decomposes"], "HSE06-D3(BJ)": ["stays", "thins or decomposes", "thins or decomposes"], "ωB97M-V": ["stays", "thins or decomposes", "thins or decomposes"]}}, "log10_of_the_precursor's_uptake_on_Ru(0001)_over_that_on_La₂O₃": {"without the inhibitor": {"r²SCAN+rVV10": [20.8, 17.8, 15.8], "rev-vdW-DF2": [22.5, 19.3, 17.0], "optB88-vdW": [18.2, 15.7, 14.1], "spread": [4.3, 3.6, 2.9]}}, "at_250_C": {"the inhibitor": "By r²SCAN+rVV10, on Ru(0001) the inhibitor thins or decomposes, and on La₂O₃ it thins or decomposes. On Ru(0001) heat breaks up a better-held molecule of the layer in very roughly 10^-6 s (C₄H₉S* → C₄H₉* + S*, +0.2 eV), though its fragments may rejoin. What that leaves can differ from the calculated gap. On La₂O₃ heat removes a better-held molecule of the layer in about 10^-5 s (C₄H₉S* + H* → BuSH, +1.6 eV). What that leaves can differ from the calculated gap.", "without the inhibitor": "By r²SCAN+rVV10, on Ru(0001) the precursor binds by 3.2 eV and stays, and is assumed to be taken up at every collision, which is an upper limit, as any barrier on its way in is left out. On Ru(0001) its bound state already has a bond far longer than in the gas, and so is partly reacted. On La₂O₃ the precursor is taken up by reacting (O–H* + Ru(EtCp)₂ → O–Ru(EtCp)* + EtCpH), at under 10^-10 s⁻¹. Its calculated uptake is at least tenfold faster on Ru(0001) by all 3 methods."}}, "run_times": {"about": "Measured hours of all the calculations that this pair draws on, most of which other records share. A card is a GPU.", "programs": ["dft", "dft", "PET-MAD-S 1.6.0", "dft-python", "simple-dftd3 1.7"], "r²SCAN+rVV10": {"core_hours": 2819.72, "card_hours": 0.26}, "rev-vdW-DF2": {"core_hours": 245.92}, "optB88-vdW": {"core_hours": 295.82}, "HSE06-D3(BJ)": {"core_hours": 115.64}, "ωB97M-V": {"core_hours": 343.39, "card_hours": 0.01}, "searches, and other runs": {"core_hours": 1088.02, "card_hours": 0.38}}}